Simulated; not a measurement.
{"formula": "TiRhAu2", "space_group": "P4/nmm", "property": "optical response and colour of a metal", "method": {"name": "r²SCAN", "program": "dft", "known_error": "In our tests on 21 metals, its reflectance near 633 nm missed the measured one by 4 percentage points in the median, but by 19 to 28 in copper, TiN and AuAl₂, and in an earlier test by 38 in VN."}, "notes": ["The spectrum is that of independent particles, without local fields or spin–orbit coupling. The free electrons' damping isn't calculated, but taken as 0.1 eV. The transitions between bands are smeared by 0.1 eV, and their lifetimes, which would smooth peaks and dips, are left out.", "A reflectance is a flat surface's at normal incidence, and the colour is that of its mirror reflection in daylight. They and ε are means over polarisations. The film is free-standing and has that mean ε, and the sunlight is AM1.5G. The sphere is far smaller than the wavelength, and a value for a range is a mean over photon energy. The dip is the lowest clear local minimum from 390 to 750 nm, and its place is only rough.", "r²SCAN puts the filled d bands of Au too high, so any transitions from them begin too low, in a true metal by some tenths of an eV.", "The lowest plasmon is taken as the first energy at which ε₁ rises through zero with an ε₂ under 2, or under 5 if that zero is sharp. The strongest peak of energy loss can lie far higher. Over 8 eV ε₁ often grazes zero, so the plasmon can be many eV wide, and another zero could have counted. Its energy hasn't been tested against measurement."], "structure": {"origin_choice": 2, "cell": {"a": 4.027, "c": 7.879}, "sites": [["Ti", "2c", 0.25, 0.25, 0.2134], ["Rh", "2a", 0.75, 0.25, 0], ["Au", "2b", 0.75, 0.25, 0.5], ["Au", "2c", 0.25, 0.25, 0.7571]], "relaxed_in": "r²SCAN", "starting_structure": "a calculated one from the Alexandria database"}, "values": {"unscreened_plasma_energy_of_free_electrons_eV": 4.16, "least_unscreened_plasma_energy_over_polarisations_eV": 4.04, "polarisation_of_plasmon_and_onset": "none, as they are those of the mean ε", "lowest_plasmon_eV": 10.71, "interband_onset_eV": null, "reflectance_percent": {"450 nm": 62, "550 nm": 55, "633 nm": 54, "650 nm": 53}, "permittivity_at_633_nm": {"ε1": 12, "ε2": 26}, "dip_in_reflectance": {"wavelength_nm": 670, "reflectance_percent": 52}, "interband_ε2": {"0.5 eV": 30, "0.75 eV": 34, "1 eV": 29, "1.25 eV": 31, "1.5 eV": 33, "2 eV": 27, "3 eV": 23, "5 eV": 6.5}, "colour_CIELAB": {"L*": 79, "a*": 1, "b*": -5, "C*": 5}, "sunlight_absorbed_by_an_opaque_piece_percent": 42, "daylight_through_a_10_nm_film_percent": 15, "width_of_hyperbolic_range_eV": 0.0, "absorption_of_a_small_sphere_in_water_um2_per_um3": {"400 to 700 nm": 8.7, "700 to 1350 nm": 3.9}, "mean_interband_ε2_from_800_to_2500_nm": 32}, "ground_state": {"method": "r²SCAN", "program": "dft", "energy_above_hull_meV_per_atom": 0, "magnetic_order": "none"}, "notes_on_the_results": {"notes": ["The free electrons' plasma energy is 4.16 eV (4.0 across c and 4.4 along c). The mean ε₁ first rises through zero at 0.65 eV, but with an ε₂ of 42 that is too damped to count as a plasmon. The lowest zero that is sharp, or has little loss, is the plasmon at 10.71 eV.", "Up to 8 eV, the mean ε₂ of the transitions between bands has local peaks of 36 at 0.7 eV, 33 at 1.4 eV and 35 at 2.6 eV. It is already over 1 at 0.3 eV, the lowest energy that is looked at, so no onset is given. A clear window, in which it stays under 1 just above the plasmon, is looked for only where the plasmon lies under 5 eV.", "At 633 nm, depending on the polarisation, it reflects 52% across c and 56% along c, a contrast of 3 points by the unrounded values.", "The absorption of a small sphere of it in water has no strong, clear peak between 0.5 and 5 eV, but rises to 80 μm² per μm³ by 5 eV. The sphere's plasmon needs ε₁ near −3.5 and a small ε₂.", "From 0.59 eV to 0.90 eV, ε₁ is negative for one polarisation and positive for another, and that is the widest of several such stretches. But to count as hyperbolic it has to be larger in size than ε₂ in both, and no such range is 0.05 eV wide. Within that stretch it comes nearest at 0.78 eV, where ε is 7.0 + 38i across c and −6.5 + 34i along c."]}, "run_times": {"this_property": ["r²SCAN single point with independent-particle optics (8 atoms, 486 k-points, 127 bands, k·p interpolation between the k-points): 86 s on 4 vCPUs (AMD EPYC)."]}}